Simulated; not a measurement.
{"formula": "C4H2N5O6Rb", "space_group": "Pc", "property": "large polarons", "method": {"name": "r²SCAN+rVV10, by Fröhlich's model and Feynman's solution of it, from the band masses, the Born charges and the vibrations at Γ, with the response to a field in r²SCAN", "program": "dft", "known_error": "In our tests on six simple semiconductors and halides, the electrons' coupling lay within 20% of the value that follows from measurements in five (listed by Devreese, arXiv:cond-mat/0004497) and was half of it in CuCl (whose measured phonon we took from memory), and holes, edges of d or f bands and compounds of Pb, Bi or Po weren't tested."}, "notes": ["Masses are in electron masses, at the polar phonons' energy from each band edge, and α is the Fröhlich coupling. The model leaves out short-range forces, which can trap a carrier whatever its α.", "Here k is in the reciprocal vectors of the cell that is given.", "The remaining notes are on the crystal's structure and ground state.", "The gap in r²SCAN+rVV10 is typically 20 to 30% too narrow, by our tests."], "structure": {"cell": {"a": 7.883, "b": 5.096, "c": 12.103, "beta": 119.73}, "sites": [["Rb", "2a", -0.0052, 0.2073, 0.001], ["C", "2a", 0.0474, 0.2539, 0.7171], ["C", "2a", 0.2156, 0.4119, 0.8086], ["C", "2a", 0.4372, 0.3053, 0.384], ["C", "2a", 0.5558, 0.4116, 0.6111], ["O", "2a", 0.0074, 0.0602, 0.7727], ["O", "2a", 0.3358, 0.1239, 0.6045], ["O", "2a", 0.6038, 0.1724, 0.7852], ["O", "2a", 0.7126, 0.2214, 0.1098], ["O", "2a", 0.8026, 0.4062, 0.2933], ["O", "2a", 0.9561, 0.3005, 0.6032], ["N", "2a", 0.2943, 0.375, 0.9324], ["N", "2a", 0.2977, 0.3926, 0.2742], ["N", "2a", 0.4374, 0.4428, 0.4804], ["N", "2a", 0.497, 0.2272, 0.6716], ["N", "2a", 0.6958, 0.4028, 0.1764], ["H", "2a", 0.5379, 0.1476, 0.3992], ["H", "2a", 0.8891, 0.0419, 0.2088]], "relaxed_in": "r²SCAN+rVV10", "starting_structure": "a measured one from the Crystallography Open Database"}, "values": {"electron_frohlich_coupling": null, "electron_polaron_binding_meV": null, "electron_polaron_mass_m_e": null, "hole_frohlich_coupling": 8.35, "hole_polaron_binding_meV": null, "hole_polaron_mass_m_e": null, "mean_longitudinal_polar_phonon_meV": 39}, "ground_state": {"method": "r²SCAN+rVV10", "program": "dft", "energy_above_hull_meV_per_atom": 517, "magnetic_order": "none"}, "notes_on_the_results": {"notes": ["ε∞ is 2.73 and ε₀ is 4.35, and 1/ε∞ − 1/ε₀, as a mean over directions, is 0.137. The longitudinal polar modes that screen most lie between 10 and 181 meV. One mean stands for them only roughly.", "Electrons, at the zone-boundary point k = (0.5, 0, 0): by our interpolation, one of their bands is flat, or curves the other way, in some direction, so no mass is given, and the model isn't applied.", "Holes, at the zone-boundary point k = (0.5, 0.5, 0): the conductivity mass is 9.2, and α uses ⟨√m⟩² = 7.3. Summed over the polar modes, α is 8.35, and with a mean phonon of 38 meV the length √(ħ/2mω) is 3.7 Å. The polaron is bound by 395 meV, and its mass is 440. With the band's anisotropy, the coupling adds to the polaron's mass, to first order, as α = 9.22 would in a round band. By direction and band, the masses run from about 3.8 to 15 or more, so one mass stands for them only roughly. The polaron's binding and mass count as no value, since so strongly coupled a carrier may well trap itself and hop, which a large polaron's model doesn't describe. Many carriers would lie further from the edge than the band was followed, so the conductivity mass and the polaron's mass are rough.", "Each band within 0.12 eV of an edge is calculated out to 0.4 Å⁻¹ from it, and interpolated smoothly between the calculated directions. The conductivity mass is from the carriers' mean squared speed in those bands, by Boltzmann's weights. Their kT is set to two fifths of the phonons' energy, so that a parabolic band's current would be carried at that energy.", "For the coupling and the range of masses, a band is taken as a parabola in each direction, which understates α and the polaron's mass where it flattens further out. Where it doesn't reach the phonons' energy, the parabola is fitted where it comes nearest to that, and is rough. In the coupling, a split-off band counts by its Boltzmann factor at 300 K, or is left out if it's over 0.04 eV away and flat in some direction. A polaron's mass is the conductivity mass times the factor that Feynman's whole solution gives for the ellipsoid that best fits its band."]}, "run_times": {"this_property": ["r²SCAN+rVV10 finite-difference Γ-point phonons with their ground state (36 atoms, 24 k-points): 17 min on 16 vCPUs (Intel Xeon).", "r²SCAN DFPT permittivity and Born charges with their ground state (36 atoms, 24 k-points, further k-points of its own for the field's response): 19 s on 16 vCPUs (Intel Xeon).", "r²SCAN+rVV10 single point with band energies, 4 runs (36 atoms, 24 k-points): from 9 s (bands at 15 k-points) to 49 s (bands at 105 k-points) on 16 vCPUs (Intel Xeon), summing to 2.0 min.", "Together these used 5.0 vCPU-hours."]}}